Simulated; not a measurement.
{"material": "amorphous W₅₆N₃₉Pd₅", "nominal_atomic_percent": {"N": 39.0, "Pd": 5.0, "W": 56.0}, "how_its_cells_were_made": "The learned potential PET-MAD-S 1.6 cooled 6 melts of about 100 atoms (starting temperature 3900 to 4200 K) at 85 to 92 K/ps, with its pressure corrected to DFT's, to 45% of their starting temperature, and then to 300 K in a few ps. VASP, in r²SCAN at one k-point, without spin, then relaxed each glass's atoms and volume at 0 K. Springs keep nitrogen atoms from pairing while a cell is hot, so a real melt might lose that nitrogen as gas. So fast a quench leaves more disorder than a real glass has, and the composition may really crystallise or unmix.", "cell": "Number 2 of 5. One cell's values scatter about the glass's.", "atoms_in_the_cell": {"N": 38, "Pd": 5, "W": 55}, "structure": {"method": "A learned potential's quench, relaxed in r²SCAN by VASP.", "cubic_cell_side_angstrom": 10.821, "positions_angstrom": {"N": [[7.21, 6.91, 9.42], [7.07, 10.34, 3.37], [4.59, 7.8, 1.21], [7.79, 9.28, 9.85], [7.96, 2.37, 3.12], [7.49, 5.32, 3.09], [10.37, 3.27, 4.09], [10.77, 6.9, 0.82], [0.07, 7.5, 8.13], [10.56, 9.16, 10.17], [1.36, 2.23, 6.64], [4.52, 7.87, 9.09], [4.99, 4.86, 3.5], [0.2, 1.32, 9.28], [9.28, 10.13, 1.92], [8.38, 0.57, 8.66], [5.08, 10.13, 10.01], [2.4, 8.61, 10.69], [4.17, 5.3, 9.4], [1.77, 8.32, 4.96], [10.14, 5.98, 3.2], [5.21, 2.39, 1.04], [9.15, 3.87, 9.51], [5.24, 6.62, 6.77], [7.19, 7.88, 1.47], [7.82, 1.47, 0.7], [6.9, 5.26, 0.6], [1.2, 10.34, 1.82], [7.84, 10.65, 5.86], [9.26, 4.36, 1.31], [8.91, 8.33, 4.78], [3.99, 2.2, 7.39], [0.05, 1.96, 1.66], [6.69, 4.47, 7.82], [10.24, 4.17, 6.71], [1.45, 10.19, 8.29], [7.04, 2.77, 5.74], [10.39, 0.57, 4.15]], "Pd": [[2.33, 4.18, 3.81], [2.39, 1.73, 4.77], [4.08, 0.3, 3.45], [3.39, 10.46, 6.22], [2.55, 4.29, 1.15]], "W": [[6.03, 10.37, 5.21], [9.43, 7.69, 6.75], [2.76, 3.79, 6.67], [6.11, 8.42, 10.48], [9.75, 10.18, 5.7], [3.43, 2.21, 10.43], [7.44, 3.39, 1.28], [8.36, 6.27, 4.59], [4.93, 3.71, 8.4], [3.75, 8.52, 4.36], [6.46, 1.07, 2.35], [7.18, 6.54, 7.42], [7.55, 9.63, 7.68], [0.02, 3.87, 2.31], [6.02, 7.57, 4.98], [0.88, 2.53, 10.7], [8.21, 4.28, 6.45], [5.16, 2.0, 5.72], [10.48, 5.12, 10.57], [9.36, 1.12, 2.56], [10.22, 10.55, 8.21], [4.49, 2.99, 2.78], [2.25, 1.31, 8.25], [8.32, 8.76, 2.94], [2.06, 1.31, 1.93], [1.3, 6.32, 2.29], [8.4, 6.24, 1.73], [7.55, 4.93, 9.56], [7.05, 0.23, 10.2], [5.67, 8.98, 2.47], [10.54, 2.06, 5.6], [5.13, 4.33, 0.24], [3.37, 6.52, 7.88], [1.32, 8.62, 6.88], [2.21, 6.36, 5.23], [5.05, 0.63, 8.29], [2.9, 9.09, 1.83], [1.0, 7.33, 9.88], [3.5, 6.72, 10.7], [4.5, 0.29, 0.78], [10.81, 7.78, 4.18], [5.17, 8.64, 7.15], [8.25, 1.51, 6.91], [2.19, 4.45, 9.26], [10.72, 8.78, 1.58], [3.26, 9.51, 8.92], [1.34, 10.1, 3.94], [9.09, 7.86, 9.32], [1.36, 10.48, 10.41], [10.76, 5.07, 4.98], [4.0, 6.39, 2.64], [10.39, 3.06, 8.34], [6.7, 3.7, 3.93], [4.58, 5.25, 5.42], [0.62, 5.66, 7.55]]}}, "density": {"method": "The volume that VASP's r²SCAN gave after the learned potential's quench.", "known_error": "Against 31 measured amorphous metals it was 3% high on average, and its root-mean-square error in a change was 9%.", "g_per_cm3": 14.6}, "resistivity": {"method": "Calculated by the Kubo–Greenwood formula, in r²SCAN without spin, by our plane-wave PAW DFT code, at 500 eV on a shifted 3×3×3 mesh. The formula's delta function is broadened to a half-width of 0.1 eV at 1/e of its height. The conductivity is averaged over the axes. The structure is VASP's relaxed one, with no thermal motion, so the temperature enters only by the Fermi function. Spin–orbit coupling, localisation beyond the cell, and a real sample's impurities, voids and surfaces are left out.", "known_error": "It narrowly missed our bar on 93 measured amorphous metals with under 40% of Mn, Fe and Co. It was about 10% low on average, and the root-mean-square error of the logarithm was 26% (32% among films), against 53% for one constant. By a split made afterwards, the 71 that are based on transition metals give 21% against 28%, with 83% of clearly different pairs in the right order, where our bar is 85%. All ten that measure over 300 µΩ cm came out at 0.4 to 0.7 of that. Only one of the 93 held nitrogen, and none was a boride or phosphide of an early transition metal.", "cautions": ["Some of these results are doubtful; see the notes after them."], "at_300_k_microohm_cm": 246.0, "at_other_broadenings_microohm_cm": {"0.05 eV": 266.0, "0.2 eV": 244.0, "0.4 eV": 223.0}, "notes_on_the_results": {"cautions": ["In this cell, the program found no broadening at which the conductivity is level at 300 K.", "The ten checked alloys that were calculated at over 200 µΩ cm came out at 0.5 to 1.4 of their measured values, and mostly too low."]}}, "density_of_states": {"method": "Our sums over the same levels, in r²SCAN without spin, by our plane-wave PAW DFT code, each broadened by exp(−x²/s²) with s = 0.15 eV, and counting both spins.", "known_error": "It wasn't checked against measurements. A measured Sommerfeld coefficient is larger than the bare one, by the electrons' coupling to vibrations and spins.", "at_the_fermi_level_per_ev_and_atom": 0.4}, "run_times": ["r²SCAN ground state and Kubo–Greenwood sums in our DFT code (98 atoms): 152 s on 16 vCPUs (AMD EPYC)."]}